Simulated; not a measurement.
{"formula": "YbCd6", "space_group": "I23", "property": "a calculation that gave no result", "of": "relaxed structure and ground state", "method": {"name": "LAK", "program": "VASP 6.6.1", "in_general": "The crystal is relaxed with density functional theory in VASP, a plane-wave PAW code, using LAK, a meta-GGA functional, with spin. DFT starts from a learned potential's guess (PET-MAD or PET-OMat) where that lies near the starting structure, and from the starting structure too where the guess goes far. A few collinear magnetic orders are tried wherever a moment survives, and the relaxation keeps the starting symmetry unless such an order lowers it. All this is at 0 K, for perfectly ordered crystals, without zero-point energy, spin–orbit coupling, a Hubbard U or long-range dispersion forces. VASP gives the energies, forces and stresses, and our own optimiser moves the atoms and the cell, with the stress corrected for the finite cutoff.", "caveats": ["In the real crystal, the Cd₄ tetrahedron at the centre of each cluster takes several orientations at random. Here they all have the same idealised one, with corners on the threefold axes."]}, "notes": ["Its times may leave out other runs that it had begun."], "structure": {"relaxed_in": null, "starting_structure": "one of 1971 from the Crystallography Open Database, in which we moved one misplaced Cd site", "before_relaxation": {"space_group": "I23", "cell": {"a": 15.638}, "sites": [["Yb", "24f", 0, 0.1879, 0.3014], ["Cd", "24f", 0, 0.2305, 0.0914], ["Cd", "8c", 0.43, 0.43, 0.43], ["Cd", "24f", 0.201, 0.114, 0.3434], ["Cd", "8c", 0.1645, 0.1645, 0.1645], ["Cd", "24f", 0, 0.4055, 0.3488], ["Cd", "12d", 0.4065, 0, 0], ["Cd", "8c", 0.8355, 0.8355, 0.8355], ["Cd", "24f", 0.799, 0.886, 0.6566], ["Cd", "12e", 0.1956, 0, 0.5]]}}, "notes_on_the_results": {"notes": ["It was stopped before it finished."]}, "run_times": {"this_calculation": ["The learned potential PET-MAD, first guess at the structure, which DFT may not use (84 atoms): 17 s on 4 vCPUs (AMD EPYC).", "VASP, LAK single point, unfinished, 2 runs (84 atoms, 2×2×2 k-mesh, spin-polarised, light settings): 6.0 h each on 16 vCPUs (AMD EPYC).", "Together these used 192 vCPU-hours."]}}